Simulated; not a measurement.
{"property": "core-level binding energies and their shifts (XPS)", "surface": "Ir(111), with a quarter layer of O in fcc hollows (2×2)", "species": "AlEt3 (triethylaluminium), after a reaction on the surface. It is split into C4H10Al (bonded to the surface's Ir and O) and C2H5 (bonded to the surface's O). Within the adsorbate 1 Al–C bond opened. Within the slab 2 Ir–O bonds opened.", "structure_from": "r²SCAN+rVV10 in our DFT code relaxed it, after a search with a learned potential. That search was for the whole adsorbate and met this product on the way, so other products may lie lower, and the barrier to it wasn't calculated. In that functional it lies at -4.24 eV from the clean slab and the free adsorbate.", "series": ["Core levels of the products of the adsorption of compounds of Al on Ir(111), with a quarter layer of O in fcc hollows (2×2), changing the ligands", "Core levels of the products of the adsorption of AlEt3 on metals with adsorbed O, changing the metal, with its usual cover of O"], "slab": "The slab was cut from the bulk crystal, with 4 atomic layers. The lowest 2 are held at the bulk's places. Here its cell has 64 Ir, 4 O, Al, 6 C and 15 H in all, on 1.02 nm², which makes 0.98 of the added species per nm².", "definition": "A binding energy is the energy that takes one electron out of that atom's core shell, with the other electrons relaxed and the nuclei held, as in the main line of an X-ray photoelectron spectrum (XPS). It counts from the Fermi level. For a shift from a gas, the clean face's work function is added. A shift is this line less the other, so that a positive one is a higher binding energy. Its initial-state part is the change in the depth of the shell's Kohn–Sham level without a hole, and its final-state part is the rest, which is negative where the hole is better screened. Satellites, multiplets and vibrations are left out.", "method": "Plane-wave PAW DFT in VASP 6.6.1, in r²SCAN, RPBE and PBEsol, all on that one structure, with a cutoff of 450 eV, real-space projectors, Gaussian smearing of 0.15 eV, a shifted 3×3 mesh, and the Coulomb kernel cut off across the vacuum. The PAW files are Ir, O, Al_GW, C and H. Each energy is the difference of two self-consistent total energies, with and without the hole (ΔSCF). The hole is spherical and has no spin, and the rest of the core is frozen. The runs have no spin. The electron goes to the Fermi level. Our own classical correction, for a charge and its mirror image with the calculated dipole, takes out the repulsion of the hole's periodic images. Charges are Bader's, from critic2, and count the hole's own. They're only a rough guide to a shift, since a hole makes its atom's basin swell, and the border between two atoms of one element moves easily. So a species' gain of Bader electrons overstates what the hole draws from the slab, most of all where its atom is bonded to the surface. A bond here is a distance within about 0.4 Å of the sum of two covalent radii. For H that is 0.3 Å, so a line's fragment may be named without an H that bridges to the surface.", "scale": "The calculation gives only differences, so each functional is made to match one measured line of each element, which no shift depends on: Al 2p3/2 at 72.7 eV from the Fermi level in aluminium (as given by Preobrajenski et al., 2021); C 1s at 290.84 eV in CH4 gas (as given by Wang and Chong, 2025); Ir 4f7/2 at 60.8 eV from the Fermi level in iridium (as given by the X-Ray Data Booklet); O 1s at 539.9 eV in H2O gas (as given by Ozaki et al., 2016).", "known_errors": "Our lab check was on faces of metals, clean and with atoms or small molecules. r²SCAN missed 19 measured shifts of the substrate's own top atoms by 0.07 eV on average, or 20% of their mean size (RPBE by 0.06 eV and PBEsol by 0.06 eV), and by 0.1 at most, and had the right sign in 15 of the 15 of 0.2 eV or more. It missed 34 binding energies by 0.20 eV on average, or 0.05% (RPBE by 0.26 eV and PBEsol by 0.27 eV), and by 0.7 at most. In a change of those from one species or surface to another it missed by 0.29 eV, or 23% of the changes' mean size. That met our own marks. It had no case like this one, with such a species on this sort of substrate, so these values' errors may be larger. The scale of Al is set in a metallic crystal, and carries over to other materials less well. On such scales r²SCAN's binding energies of gases were off from measurements by -0.1 to +0.1 eV for Sn, -1.2 to -0.3 eV for Ti, -1.1 to -0.3 eV for Cr, +0.3 to +0.4 eV for Fe and +0.2 to +0.9 eV for Co (at most 0.3%), and no other element was tested. A distance between such a line and another element's has that error too, and shifts between like compounds should be surer. On the molecules by which we chose the PAW files, r²SCAN's shifts differed on average from those of all-electron PySCF, whose whole core relaxes, by 0.15 eV for Al (6%; 6 molecules; 0.09 eV in the final-state part alone), 0.05 eV for C (1%; 10 molecules; 0.03 eV in the final-state part alone) and 0.03 eV for O (2%; 8 molecules; 0.05 eV in the final-state part alone). No all-electron calculation has tested the frozen core of Ir. In tests on Al, Cu or Ru, a line moved by 0.02 eV on average and 0.07 at most with the holes twice as far apart, at the same coverage (6 holes, in PBEsol); by 0.01 eV on average and 0.02 at most with a finer k-mesh (6 holes, in PBEsol); by 0.04 eV on average and 0.14 at most with a cutoff of 600 eV and exact projectors (6 holes, in r²SCAN). At the top of a tall species the holes' distance moved one by 0.11 eV. No thicker slab of a metal was tested. No shift of a surface species from a free molecule was checked against measurements, and such a one also has the error of the face's vacuum level. The lines are for this coverage, and include the field of the species in the other cells. In three PBEsol tests outside metals, a quarter of the coverage moved a line by 0.14 to 0.37 eV, or 14 to 27% of the species' change to the vacuum level. A line also depends on its structure: bonds 0.02 Å shorter moved one molecule's Hf 4f by 0.22 eV.", "substrate": {"about": "Its own lines are of a hole in a supercell of 64 atoms of the bulk crystal, at the slab's calculated lattice. The scales' crystals have lattices of their own, so even a pure metal's line can differ a little from the one that sets its scale.", "binding_energy_eV": {"Ir 4f7/2": {"r²SCAN": 60.81, "RPBE": 60.81, "PBEsol": 60.81}}, "clean_face's_work_function_eV": {"r²SCAN": 5.71, "RPBE": 5.47, "PBEsol": 5.73}, "work_function_with_the_species_in_r²SCAN_eV": 4.59}, "lines": [{"line": "Al 2p3/2", "atom": "Al1", "which_is": "Al in C4H10Al, bonded to 2 C, and to O and 2 Ir of the surface", "atoms_like_it_with_itself": 1, "bond_lengths_ang": {"C": [1.96, 2.25], "surface O": [1.79], "surface Ir": [2.46, 2.62]}, "height_over_the_clean_face's_outermost_heavy_atom_ang": 0.9, "binding_energy_eV": {"r²SCAN": 72.71, "RPBE": 72.77, "PBEsol": 72.68}, "shifts": [{"from": "free AlEt3's Al bonded to 3 C", "eV": {"r²SCAN": -0.49, "RPBE": -0.61, "PBEsol": -0.46}, "initial-state_part_in_r²SCAN_eV": 2.04, "final-state_part_in_r²SCAN_eV": -2.53}], "in_r²SCAN": {"bader_charge_without_and_with_the_hole_e": [2.28, 2.01], "species'_gain_of_bader_electrons_with_the_hole": 1.06, "correction_for_the_hole's_images_already_included_eV": -0.02}}, {"line": "C 1s", "atom": "C2", "which_is": "C in C4H10Al, bonded to 2 H, C and Al, and to Ir of the surface", "atoms_like_it_with_itself": 1, "bond_lengths_ang": {"H": [1.09, 1.12], "C": [1.52], "Al": [2.25], "surface Ir": [2.21]}, "height_over_the_clean_face's_outermost_heavy_atom_ang": 1.2, "binding_energy_eV": {"r²SCAN": 283.74, "RPBE": 283.83, "PBEsol": 283.91}, "shifts": [{"from": "free AlEt3's C bonded to 2 H, C and Al", "eV": {"r²SCAN": 0.09, "RPBE": -0.03, "PBEsol": 0.16}, "initial-state_part_in_r²SCAN_eV": 2.78, "final-state_part_in_r²SCAN_eV": -2.69}], "in_r²SCAN": {"bader_charge_without_and_with_the_hole_e": [-0.36, -1.17], "species'_gain_of_bader_electrons_with_the_hole": 0.67, "correction_for_the_hole's_images_already_included_eV": -0.02}}, {"line": "C 1s", "atom": "C3", "which_is": "C in C2H5, bonded to 2 H and C, and to O of the surface", "atoms_like_it_with_itself": 1, "bond_lengths_ang": {"H": [1.1, 1.1], "C": [1.51], "surface O": [1.43]}, "height_over_the_clean_face's_outermost_heavy_atom_ang": 1.9, "binding_energy_eV": {"r²SCAN": 285.84, "RPBE": 285.84, "PBEsol": 285.82}, "shifts": [{"from": "free AlEt3's C bonded to 2 H, C and Al", "eV": {"r²SCAN": 2.19, "RPBE": 1.97, "PBEsol": 2.07}, "initial-state_part_in_r²SCAN_eV": 3.79, "final-state_part_in_r²SCAN_eV": -1.6}], "in_r²SCAN": {"bader_charge_without_and_with_the_hole_e": [0.53, -0.58], "species'_gain_of_bader_electrons_with_the_hole": 0.87, "correction_for_the_hole's_images_already_included_eV": -0.06}}, {"line": "C 1s", "atom": "C4", "which_is": "C in C4H10Al, bonded to 2 H, C and Al", "atoms_like_it_with_itself": 1, "bond_lengths_ang": {"H": [1.1, 1.1], "C": [1.53], "Al": [1.96]}, "height_over_the_clean_face's_outermost_heavy_atom_ang": 2.5, "binding_energy_eV": {"r²SCAN": 283.04, "RPBE": 283.19, "PBEsol": 283.22}, "shifts": [{"from": "free AlEt3's C bonded to 2 H, C and Al", "eV": {"r²SCAN": -0.61, "RPBE": -0.67, "PBEsol": -0.53}, "initial-state_part_in_r²SCAN_eV": 1.21, "final-state_part_in_r²SCAN_eV": -1.82}], "in_r²SCAN": {"bader_charge_without_and_with_the_hole_e": [-0.63, -1.29], "species'_gain_of_bader_electrons_with_the_hole": 0.43, "correction_for_the_hole's_images_already_included_eV": -0.15}}, {"line": "C 1s", "atom": "C5", "which_is": "C in C2H5, bonded to 3 H and C", "atoms_like_it_with_itself": 1, "bond_lengths_ang": {"H": [1.09, 1.09, 1.11], "C": [1.51]}, "height_over_the_clean_face's_outermost_heavy_atom_ang": 2.0, "binding_energy_eV": {"r²SCAN": 284.05, "RPBE": 284.13, "PBEsol": 284.06}, "shifts": [{"from": "free AlEt3's C bonded to 3 H and C", "eV": {"r²SCAN": -0.58, "RPBE": -0.7, "PBEsol": -0.58}, "initial-state_part_in_r²SCAN_eV": 1.58, "final-state_part_in_r²SCAN_eV": -2.16}], "in_r²SCAN": {"bader_charge_without_and_with_the_hole_e": [0.06, -1.1], "species'_gain_of_bader_electrons_with_the_hole": 0.43, "correction_for_the_hole's_images_already_included_eV": -0.08}}, {"line": "C 1s", "atom": "C6", "which_is": "C in C4H10Al, bonded to 3 H and C", "atoms_like_it_with_itself": 2, "bond_lengths_ang": {"H": [1.09, 1.09, 1.1], "C": [1.53]}, "height_over_the_clean_face's_outermost_heavy_atom_ang": 2.5, "binding_energy_eV": {"r²SCAN": 283.93, "RPBE": 284.06, "PBEsol": 283.98}, "shifts": [{"from": "free AlEt3's C bonded to 3 H and C", "eV": {"r²SCAN": -0.7, "RPBE": -0.77, "PBEsol": -0.66}, "initial-state_part_in_r²SCAN_eV": 1.04, "final-state_part_in_r²SCAN_eV": -1.74}], "in_r²SCAN": {"bader_charge_without_and_with_the_hole_e": [0.02, -1.08], "species'_gain_of_bader_electrons_with_the_hole": 0.36, "range_of_the_like_atoms'_initial-state_shifts_from_this_one_eV": [0.0, 0.29], "correction_for_the_hole's_images_already_included_eV": -0.17}}, {"line": "Ir 4f7/2", "atom": "Ir7", "which_is": "surface Ir bonded to 9 Ir, and to C and Al of the species", "atoms_like_it_with_itself": 1, "bond_lengths_ang": {"Ir": "2.72 to 2.89", "species C": [2.21], "species Al": [2.62]}, "height_over_the_clean_face's_outermost_heavy_atom_ang": -1.0, "binding_energy_eV": {"r²SCAN": 60.4, "RPBE": 60.41, "PBEsol": 60.4}, "shifts": [{"from": "the substrate's own line", "eV": {"r²SCAN": -0.41, "RPBE": -0.4, "PBEsol": -0.4}, "initial-state_part_in_r²SCAN_eV": -0.59, "final-state_part_in_r²SCAN_eV": 0.18}], "in_r²SCAN": {"bader_charge_without_and_with_the_hole_e": [-0.14, -0.27], "correction_for_the_hole's_images_already_included_eV": 0.0}}, {"line": "O 1s", "atom": "O8", "which_is": "surface O bonded to Ir, and to C and Al of the species", "atoms_like_it_with_itself": 1, "bond_lengths_ang": {"Ir": [2.15], "species C": [1.43], "species Al": [1.79]}, "height_over_the_clean_face's_outermost_heavy_atom_ang": 0.9, "binding_energy_eV": {"r²SCAN": 531.05, "RPBE": 531.08, "PBEsol": 531.23}, "in_r²SCAN": {"bader_charge_without_and_with_the_hole_e": [-1.27, -0.79], "correction_for_the_hole's_images_already_included_eV": -0.02}}, {"line": "Ir 4f7/2", "atom": "Ir9", "which_is": "surface Ir bonded to 9 Ir, and to Al of the species", "atoms_like_it_with_itself": 1, "bond_lengths_ang": {"Ir": "2.64 to 2.79", "species Al": [2.46]}, "height_over_the_clean_face's_outermost_heavy_atom_ang": -1.3, "binding_energy_eV": {"r²SCAN": 60.42, "RPBE": 60.42, "PBEsol": 60.42}, "shifts": [{"from": "the substrate's own line", "eV": {"r²SCAN": -0.39, "RPBE": -0.39, "PBEsol": -0.39}, "initial-state_part_in_r²SCAN_eV": -0.49, "final-state_part_in_r²SCAN_eV": 0.1}], "in_r²SCAN": {"bader_charge_without_and_with_the_hole_e": [-0.51, -0.62], "correction_for_the_hole's_images_already_included_eV": 0.0}}], "agreement_of_the_functionals": {"shifts_whose_sign_they_agree_on": 7, "shifts_whose_sign_they_disagree_on": 0, "other_shifts_within_0.1_eV_of_zero_in_one_or_more": 1, "their_mean_span": "0.12 eV, or 17% of the shifts' mean size"}, "clean_face's_top_atoms'_binding_energies_in_r²SCAN_eV": ["O bonded to 3 Ir, 0.0 Å deep: 530.22", "Ir bonded to O and 9 Ir, 1.2 Å deep: 60.71", "Ir bonded to 9 Ir, 1.3 Å deep: 60.08", "Ir bonded to 12 Ir, 3.4 Å deep: 60.88"], "structure": {"about": "In Å, with z along the outward normal. The atoms with lines are numbered, and the rest of the species and the slab's nearest atoms follow.", "cell_ang": [[10.844, 0.0, 0.0], [-5.422, 9.391, 0.0], [0.0, 0.0, 22.0]], "atoms": ["Al1 0.00 0.00 0.00", "C2 -0.71 2.12 0.27", "C3 -2.65 -1.00 0.94", "C4 1.10 -0.45 1.56", "C5 -3.03 -2.45 1.07", "C6 1.52 -1.92 1.56", "Ir7 -0.43 1.76 -1.90", "O8 -1.59 -0.82 0.00", "Ir9 0.96 -0.60 -2.19", "H -2.18 -3.07 1.34", "H -3.83 -2.58 1.80", "H -3.43 -2.84 0.11", "H -2.29 -0.62 1.90", "H -3.51 -0.39 0.63", "C 0.32 2.88 1.09", "H 0.44 3.90 0.71", "H -0.04 2.95 2.13", "H 1.30 2.42 1.10", "H -1.10 1.29 0.90", "H -1.63 2.70 0.22", "H 0.66 -2.60 1.48", "H 2.17 -2.15 0.71", "H 2.06 -2.20 2.47", "H 1.99 0.19 1.58", "H 0.54 -0.21 2.47", "O -3.17 3.36 -0.88", "Ir -1.82 -0.62 -2.14", "Ir -3.13 -2.94 -2.19", "O 2.31 3.36 -0.90", "Ir 3.60 -0.57 -2.12", "Ir 2.24 -2.91 -2.19", "Ir -0.43 0.21 -4.31", "Ir 2.30 0.21 -4.36", "Ir 0.93 -2.15 -4.37", "Ir 2.30 1.72 -2.11", "Ir 0.87 4.14 -2.12", "Ir -0.42 -2.97 -2.21", "Ir -1.75 4.15 -2.13", "Ir -3.17 1.73 -2.12", "Ir 0.91 2.53 -4.33", "Ir -1.77 2.53 -4.34", "Ir -4.49 -0.56 -2.13", "O -0.43 8.00 -0.86", "Ir -0.44 6.41 -2.12"]}, "run_times": ["the ground state of a slab in VASP, in PBEsol and then RPBE and then r²SCAN (90 atoms): 3,727 s on 16 vCPUs (AMD EPYC).", "a core hole of a slab in VASP, in PBEsol and then RPBE and then r²SCAN, 9 runs (90 atoms): 1,478 to 3,865 s each on 16 vCPUs (AMD EPYC, Intel Xeon)."]}